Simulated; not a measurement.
{"material": "amorphous SiO₂/largely crystalline HfO₂ with an oxide layer of Pa, at 3.6×10¹⁴ cations/cm²", "family": "thinner and thicker dipole layers between amorphous silica and largely crystalline hafnia", "design": {"dopant": "Pa", "codopant": null, "share": 50, "cations": 4}, "added_cations_1e14_per_cm2": {"Pa": 3.63}, "method": "Learned potentials made this structure. NEP89 quenched the two films, and PET-MAD relaxed them, and then, with every mass set to 25 u, melted the middle of the stack at 5000 K, held it at 3200 K for 4.5 ps, cooled it to 1400 K in 9 ps and then to 100 K, and relaxed it. r²SCAN at 500 eV (PAW, Γ point, dipole correction) then relaxed it for up to 12 steps, towards 0.12 eV/Å. Atoms tagged 0 stayed where the potentials put them, and those tagged 2 moved as one body. The undoped stacks' and crystalline oxides' values were calculated beforehand in the DFT code, with the same PAW files. A threshold shift is the vacuum step of a blank, which is the same stack with a layer of HfO₂, less this stack's. The blank's layer has as many cations as this one. What HSE06 adds to the blank is taken from a blank with eight. No cell was tested for whether bonds still join the silica to the hafnia.", "check_against_measurements": "At this dose the method failed its check. With La, Al and Y, mean shifts from the blank were 0.165 V off, where predicting no shift gives 0.166, though the three came out in the measured order. From the stack with no layer, which wasn't the check's zero, they were 0.05 V off. The measured values were interpolated or scaled from other doses, and the other elements and quantities are unchecked at this one. No measured shift was compared for Pa.", "limits": "There is no silicon channel, gate metal or fixed charge, and the layer was put at the interface by hand. The potentials have no explicit long-range electrostatics. PET-MAD's energies favour large dipoles more than r²SCAN's do, so it probably exaggerates differences between layers. The slab's free faces can set its gap. The melt's height is fixed by an assumed volume for each oxide, which the added thickness mostly repeats.", "note": "This is one small glass. Its step scatters from glass to glass by 0.6 to 1.2 V, depending on the layer, so only the mean of many is a prediction. A state's shares are as the DFT code divides it among the atoms, and another division would give other shares.", "zero_of_the_shifts": "The blank only adds HfO₂ to HfO₂, which should shift nothing, yet its vacuum step lies 0.21 ± 0.05 V from that of the stack with no layer, for an unknown cause. So the zero of these shifts is unsure by about that much, and those from the blank were mostly more negative than the measured ones.", "threshold_shift_of_all_cells_V": {"mean": -0.233, "standard_error": 0.067, "cells": 126, "mean_from_the_stack_with_no_layer": -0.027}, "r2SCAN": {"vacuum_step_hafnia_less_silica_eV": -1.349, "slab_gap_eV": 2.708, "highest_filled_state_shares": {"O": 0.89, "Si": 0.0, "Hf": 0.04, "Pa": 0.07}, "lowest_empty_state_shares": {"O": 0.11, "Si": 0.0, "Hf": 0.01, "Pa": 0.88}, "threshold_shift_V": 0.006, "largest_force_left_eV_per_angstrom": 0.116, "dopants": {"Pa": {"effective_coordination_number": 5.54, "oxygen_bond_angstrom": 2.185, "share_of_its_oxygens_on_Si": 0.2, "share_of_its_oxygens_on_Hf": 0.8}}, "Si_O_Si_bridges": 44, "oxygens_on_one_Si": 8, "O_O_bonds": 0}, "structure_from_the_learned_potentials": {"cell_angstrom": [10.5, 10.5, 28.0], "elements": "O O O O O Si Si O Si Si Si O Si Si O O O Si O Si Si O O Si Si Si O O O O O Si O O O O O O O O Si O O O Si O O O O O O O O Si O O O Si Si O Si Si Si O Si O Si O O O O O Hf O O O Hf O Hf O O O O O O O Hf O O O Hf Hf O O O O Hf O O O O O O Hf Hf O Hf O Hf O O Hf O O Hf Hf O O Hf O Hf O Hf O Hf O Hf O O Hf O Hf O O Hf O O O O O O O Hf Hf O O O Pa O Pa Pa O O O O O O Pa", "tags": "10101100000011110010110100110001001100111010000101011100101101001011011021122222121211221221222121211111111222211122211221121112221212122121121111111111111111", "positions_angstrom": [[1.468, 7.759, 17.588], [6.463, 9.793, 5.185], [9.89, 8.213, 13.549], [7.145, 3.904, 5.566], [10.49, 0.906, 14.348], [9.431, 0.903, 9.0], [5.062, 9.721, 6.023], [4.737, 3.018, 6.109], [2.286, 0.317, 6.103], [1.471, 7.931, 7.372], [6.609, 5.971, 8.458], [3.157, 4.156, 7.839], [1.699, 7.354, 10.396], [9.444, 7.794, 12.052], [1.466, 8.157, 8.99], [0.925, 6.071, 15.708], [5.326, 6.929, 8.084], [5.747, 4.28, 6.301], [1.466, 10.219, 12.224], [3.699, 2.698, 7.299], [10.302, 2.296, 13.47], [7.22, 4.277, 12.042], [3.79, 0.089, 5.467], [7.262, 3.489, 13.458], [8.681, 3.822, 6.134], [6.807, 9.943, 8.453], [10.381, 0.081, 10.058], [5.853, 7.9, 12.047], [4.597, 8.189, 5.914], [6.177, 4.528, 7.852], [0.676, 4.201, 8.478], [3.632, 2.037, 9.964], [8.748, 3.639, 7.754], [8.982, 10.395, 5.246], [1.227, 9.219, 15.358], [6.84, 5.925, 10.048], [1.889, 9.407, 6.815], [8.011, 6.479, 7.738], [9.675, 2.35, 9.668], [7.818, 0.626, 9.013], [2.169, 4.46, 9.105], [4.516, 2.015, 8.518], [6.159, 2.284, 13.286], [9.978, 0.842, 7.462], [9.97, 1.032, 5.846], [5.452, 10.163, 7.562], [8.366, 7.775, 5.423], [2.841, 3.45, 10.194], [2.732, 6.909, 7.12], [0.423, 2.02, 11.983], [0.962, 0.732, 5.239], [2.358, 1.022, 10.158], [6.271, 10.442, 12.113], [1.01, 0.736, 11.065], [9.45, 2.54, 5.487], [2.49, 1.681, 6.976], [8.352, 8.893, 11.518], [7.912, 9.303, 5.764], [6.734, 9.062, 11.377], [6.386, 9.14, 9.78], [9.066, 6.73, 6.478], [7.952, 5.35, 11.092], [4.341, 6.862, 6.774], [4.889, 5.607, 5.869], [5.306, 1.179, 12.446], [9.337, 5.275, 5.796], [9.705, 3.807, 9.026], [4.764, 1.808, 11.072], [0.046, 7.358, 6.808], [2.069, 5.848, 9.877], [8.592, 6.416, 12.098], [7.828, 9.237, 7.398], [9.593, 9.355, 21.275], [3.457, 8.872, 14.199], [4.866, 3.756, 17.005], [0.206, 0.605, 20.995], [6.925, 7.605, 22.366], [5.773, 2.355, 22.805], [4.334, 2.353, 21.285], [2.965, 9.347, 22.747], [4.369, 5.894, 19.15], [0.521, 5.856, 22.811], [9.165, 4.798, 10.165], [5.774, 5.858, 22.805], [4.036, 0.88, 13.427], [3.886, 2.431, 19.166], [6.925, 4.106, 22.371], [2.964, 5.85, 22.759], [9.917, 4.047, 17.248], [0.207, 4.103, 20.998], [9.59, 2.355, 21.278], [3.117, 7.442, 18.662], [2.928, 0.604, 20.8], [5.454, 4.103, 20.989], [2.965, 2.346, 22.764], [9.386, 0.57, 16.833], [9.592, 5.855, 21.274], [5.314, 7.063, 14.803], [0.522, 2.352, 22.815], [0.71, 3.376, 14.334], [9.309, 7.616, 16.992], [2.071, 3.584, 16.887], [2.799, 6.245, 13.95], [0.216, 6.062, 17.613], [8.051, 7.806, 18.543], [2.912, 7.704, 11.414], [8.284, 0.668, 18.633], [5.455, 7.601, 20.98], [4.336, 5.851, 21.284], [2.931, 7.591, 20.799], [8.212, 2.359, 22.743], [2.471, 7.538, 15.658], [6.345, 7.325, 17.281], [7.056, 9.624, 17.95], [1.673, 7.6, 22.384], [1.672, 4.1, 22.391], [8.181, 4.105, 20.786], [6.709, 4.288, 14.753], [4.166, 7.459, 12.981], [8.181, 0.609, 20.786], [6.922, 0.606, 22.368], [9.252, 9.315, 19.195], [5.746, 5.508, 16.179], [8.212, 9.356, 22.736], [2.206, 4.6, 15.002], [9.24, 5.968, 19.1], [3.248, 0.607, 18.685], [2.929, 4.093, 20.807], [0.522, 9.353, 22.812], [4.338, 9.352, 21.277], [9.592, 2.24, 19.146], [1.674, 0.601, 22.386], [2.376, 1.378, 15.48], [0.209, 7.606, 20.99], [3.365, 4.29, 18.407], [5.774, 9.355, 22.798], [8.213, 5.859, 22.738], [1.783, 5.586, 18.782], [8.183, 7.603, 20.783], [3.918, 9.277, 19.239], [7.197, 5.033, 17.452], [5.452, 0.605, 20.983], [8.29, 3.898, 18.567], [2.214, 0.011, 14.022], [4.45, 0.603, 17.125], [8.766, 2.832, 13.57], [3.5, 5.824, 16.578], [9.575, 9.25, 15.362], [6.078, 0.487, 15.271], [5.766, 9.081, 16.164], [4.718, 2.08, 15.562], [7.654, 8.958, 15.02], [1.424, 0.899, 18.071], [0.253, 7.509, 11.143], [3.846, 3.627, 14.48], [7.173, 2.26, 18.257], [3.814, 8.405, 16.91], [0.496, 2.1, 16.696]]}, "structure_after_r2SCAN": {"cell_angstrom": [10.5, 10.5, 28.0], "elements": "O O O O O Si Si O Si Si Si O Si Si O O O Si O Si Si O O Si Si Si O O O O O Si O O O O O O O O Si O O O Si O O O O O O O O Si O O O Si Si O Si Si Si O Si O Si O O O O O Hf O O O Hf O Hf O O O O O O O Hf O O O Hf Hf O O O O Hf O O O O O O Hf Hf O Hf O Hf O O Hf O O Hf Hf O O Hf O Hf O Hf O Hf O Hf O O Hf O Hf O O Hf O O O O O O O Hf Hf O O O Pa O Pa Pa O O O O O O Pa", "tags": "10101100000011110010110100110001001100111010000101011100101101001011011021122222121211221221222121211111111222211122211221121112221212122121121111111111111111", "positions_angstrom": [[1.519, 7.302, 17.377], [6.463, 9.793, 5.185], [9.969, 8.062, 13.389], [7.145, 3.904, 5.566], [10.592, 0.614, 14.251], [9.417, 0.872, 8.986], [5.062, 9.721, 6.023], [4.737, 3.018, 6.109], [2.286, 0.317, 6.103], [1.471, 7.931, 7.372], [6.609, 5.971, 8.458], [3.157, 4.156, 7.839], [1.734, 7.262, 10.352], [9.462, 7.592, 11.936], [1.486, 8.124, 8.992], [0.986, 5.688, 15.453], [5.326, 6.929, 8.084], [5.747, 4.28, 6.301], [1.48, 9.923, 12.032], [3.699, 2.698, 7.299], [10.378, 1.999, 13.367], [7.268, 4.042, 11.939], [3.79, 0.089, 5.467], [7.344, 3.216, 13.334], [8.681, 3.822, 6.134], [6.807, 9.943, 8.453], [10.381, -0.024, 9.951], [5.924, 7.777, 11.978], [4.597, 8.189, 5.914], [6.177, 4.528, 7.852], [0.676, 4.201, 8.478], [3.632, 1.947, 9.932], [8.748, 3.639, 7.754], [8.982, 10.395, 5.246], [1.29, 8.87, 15.162], [6.841, 5.847, 10.051], [1.889, 9.407, 6.815], [8.011, 6.479, 7.738], [9.695, 2.307, 9.66], [7.796, 0.623, 9.031], [2.171, 4.389, 9.102], [4.516, 2.015, 8.518], [6.207, 2.036, 13.211], [9.978, 0.842, 7.462], [9.97, 1.032, 5.846], [5.452, 10.163, 7.562], [8.366, 7.775, 5.423], [2.781, 3.323, 10.174], [2.732, 6.909, 7.12], [0.521, 1.779, 11.894], [0.962, 0.732, 5.239], [2.419, 0.859, 10.074], [6.405, 10.334, 11.91], [1.065, 0.524, 10.941], [9.45, 2.54, 5.487], [2.49, 1.681, 6.976], [8.413, 8.693, 11.349], [7.912, 9.303, 5.764], [6.8, 8.906, 11.259], [6.415, 9.0, 9.684], [9.066, 6.73, 6.478], [7.949, 5.212, 11.064], [4.341, 6.862, 6.774], [4.889, 5.607, 5.869], [5.358, 0.978, 12.292], [9.337, 5.275, 5.796], [9.72, 3.763, 9.012], [4.81, 1.74, 10.994], [0.046, 7.358, 6.808], [2.166, 5.779, 9.854], [8.568, 6.249, 12.121], [7.828, 9.237, 7.398], [9.713, 8.83, 21.0], [3.539, 8.551, 14.051], [4.935, 3.322, 16.792], [0.326, 0.08, 20.721], [7.045, 7.079, 22.091], [5.893, 1.829, 22.53], [4.454, 1.828, 21.011], [3.085, 8.821, 22.473], [4.475, 5.368, 18.881], [0.641, 5.33, 22.536], [9.19, 4.76, 10.141], [5.894, 5.333, 22.53], [4.05, 0.581, 13.171], [3.986, 1.894, 18.905], [7.046, 3.58, 22.096], [3.084, 5.324, 22.484], [9.964, 3.585, 16.966], [0.327, 3.578, 20.724], [9.71, 1.83, 21.003], [3.215, 6.921, 18.384], [3.048, 0.078, 20.526], [5.574, 3.578, 20.715], [3.085, 1.82, 22.489], [9.479, 0.159, 16.616], [9.712, 5.33, 20.999], [5.398, 6.723, 14.65], [0.642, 1.827, 22.54], [0.784, 3.046, 14.244], [9.352, 7.056, 16.766], [2.133, 3.158, 16.698], [2.904, 5.901, 13.747], [0.308, 5.585, 17.366], [8.104, 7.257, 18.31], [2.954, 7.61, 11.361], [8.382, 0.164, 18.383], [5.575, 7.076, 20.705], [4.456, 5.326, 21.01], [3.051, 7.066, 20.525], [8.332, 1.833, 22.468], [2.489, 7.184, 15.436], [6.348, 6.902, 17.11], [7.193, 9.149, 17.648], [1.794, 7.075, 22.11], [1.792, 3.575, 22.116], [8.301, 3.58, 20.512], [6.861, 4.02, 14.644], [4.252, 7.163, 12.831], [8.301, 0.084, 20.511], [7.042, 0.08, 22.094], [9.338, 8.787, 18.919], [5.802, 5.126, 16.043], [8.332, 8.83, 22.461], [2.346, 4.246, 14.817], [9.365, 5.457, 18.861], [3.368, 0.066, 18.421], [3.049, 3.567, 20.532], [0.642, 8.827, 22.538], [4.458, 8.826, 21.002], [9.74, 1.745, 18.837], [1.794, 0.076, 22.112], [2.566, 1.001, 15.281], [0.329, 7.08, 20.716], [3.44, 3.767, 18.226], [5.894, 8.83, 22.524], [8.333, 5.333, 22.463], [1.878, 5.115, 18.547], [8.303, 7.077, 20.509], [4.056, 8.753, 18.978], [7.233, 4.648, 17.376], [5.572, 0.08, 20.709], [8.37, 3.417, 18.328], [2.274, -0.334, 13.818], [4.63, 0.121, 16.901], [8.83, 2.513, 13.412], [3.545, 5.422, 16.351], [9.662, 8.798, 15.313], [5.956, -0.027, 14.86], [5.804, 8.669, 15.943], [4.758, 1.656, 15.353], [7.765, 8.577, 14.912], [1.565, 0.399, 17.766], [0.26, 7.258, 11.048], [3.964, 3.263, 14.282], [7.28, 1.774, 18.033], [3.834, 7.984, 16.675], [0.574, 1.694, 16.525]]}, "run_times": ["melt and quench of 2 cells with the learned potential PET-MAD, 64 runs (158 atoms): 2,570 to 5,644 s each on 4 vCPUs (AMD EPYC, Intel Xeon).", "r²SCAN relaxation, 128 runs (158 atoms): 248 to 4,506 s each on 16 vCPUs (AMD EPYC, Intel Xeon).", "HSE06 single point, 4 runs (158 atoms): 393 to 903 s each on 16 vCPUs (AMD EPYC, Intel Xeon)."]}